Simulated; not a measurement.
{"formula": "NiGeTe4", "space_group": "P2/m", "property": "orbital make-up of the electronic states", "method": {"name": "r²SCAN+rVV10, with Löwdin's projections of the states", "program": "our DFT code", "known_error": "In our tests on 61 crystals, our DFT code and VASP agreed within 0.05 eV on a centre and 1 point on a share nine times in ten, but another choice of orbitals often changes a share by 10 to 60% of itself, and typically moves a centre by 0.1 eV, or by 0.3 for an early metal's d and 0.7 for a metal's p."}, "notes": ["Our DFT code projects the states on free atoms' orbitals, made orthogonal by Löwdin's method, and our own script averages over energy, so counts and shares are approximate.", "A shell's centre is the mean energy of the middle 80% of its filled states, over all its element's atoms, and its marks are the means around their 10% and 90% points. Its count includes its share of the bonds, so a formally empty shell has one too.", "Energies are from the Fermi level, and states are counted down to −12 eV, or −17 for Ge 4s, Ge 4p, Te 5s and Te 5p. A shell may have gaps between its marks, so its centre is a mean and needn't be a level. Weight in a distant band can pull a mark far out, and the centre too.", "Densities of states are of both spins, and are converged to about 5%, except beside narrow peaks and in dips. Those at the Fermi level are averaged over about 0.1 eV, so beside a steep edge they take in its tail.", "The rest of the states lies in shells that aren't named, such as most elements' outer s, or in no orbital, as between the atoms. Most metals' empty p shells aren't projected on, so their neighbours' counts and shares take in part of that weight.", "These states are calculated without spin–orbit coupling, which would split Te 5p."], "values": {"filled_shells": {"Ni 3d": {"electrons_per_atom": 8.8, "centre_eV": -2.54, "lower_mark_eV": -3.8, "upper_mark_eV": -1.4}, "Ge 4s": {"electrons_per_atom": 1.6, "centre_eV": -8.57, "lower_mark_eV": -13.0, "upper_mark_eV": -2.9}, "Ge 4p": {"electrons_per_atom": 2.5, "centre_eV": null, "lower_mark_eV": null, "upper_mark_eV": -1.3}, "Te 5s": {"electrons_per_atom": 1.9, "centre_eV": -11.35, "lower_mark_eV": -13.0, "upper_mark_eV": -6.6}, "Te 5p": {"electrons_per_atom": 4.1, "centre_eV": -3.04, "lower_mark_eV": -6.0, "upper_mark_eV": -0.6}}, "states_at_the_fermi_level_per_eV_per_atom": 0.58, "mean_states_per_eV_per_atom_in_ranges_from_the_fermi_level": {"−1.5 to 0 eV": 0.59, "−0.3 to 0 eV": 0.71, "0 to 0.3 eV": 0.53, "0 to 1.5 eV": 0.63}, "shares_at_the_fermi_level_percent": {"Te 5p": 73, "Ni 3d": 16, "Ge 4s": 3, "Ge 4p": 3, "Te 5s": 2, "the rest": 3}, "states_at_the_fermi_level_per_eV_per_atom_of_its_element": {"Ni 3d": 0.56, "Ge 4s": 0.11, "Ge 4p": 0.094, "Te 5s": 0.017, "Te 5p": 0.64}}, "structure": {"cell": {"a": 6.37, "b": 3.872, "c": 6.654, "beta": 110.89}, "sites": [["Ni", "1a", 0, 0, 0], ["Ge", "1f", 0, 0.5, 0.5], ["Te", "2m", 0.2621, 0, 0.7798], ["Te", "2n", 0.2434, 0.5, 0.2266]], "relaxed_in": "r²SCAN+rVV10", "starting_structure": "a calculated one from the Alexandria database"}, "ground_state": {"method": "r²SCAN+rVV10", "program": "our DFT code", "energy_above_hull_meV_per_atom": 88, "magnetic_order": "none"}, "notes_on_the_results": {"notes": ["Part of Ge 4p lies far down, among the s bands, which pull its lower mark down to −11.8 eV, and can pull its centre too, which comes out at −4.81 eV, so neither is given as a value.", "Within 1.5 eV of the Fermi level the density of states, per eV and atom and averaged over about 0.1 eV, is highest (0.94) at +1.30 eV. Within 1.5 eV of the Fermi level it is lowest (0.43) at +0.40 eV."]}, "run_times": {"this_property": ["Our DFT code, r²SCAN+rVV10 single point with density of states (6 atoms, 324 k-points, 2,057-point k-mesh for the density of states): 17 s on 16 vCPUs (AMD EPYC)."]}}